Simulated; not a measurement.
{"formula": "BaSr4Te5", "space_group": "I4/mmm", "property": "lattice thermal conductivity", "of": {"temperature_K": 300}, "method": {"name": "the phonons' Boltzmann equation with three-phonon, four-phonon and isotope scattering, and wave-like tunnelling between branches, on forces from r²SCAN+rVV10", "program": "The DFT code, phono3py 4.13 and FourPhonon 1.3, with our own scripts for the force constants", "known_error": "In our test of r²SCAN near 300 K on 44 crystals that are bonded in three dimensions, it lay typically 13% above single crystals' measured values and 50% above polycrystals', and one in ten was off by a factor of 2."}, "notes": ["Ba and Sr are ordered here on sites with like surroundings, over which a real sample may mix them at random. The conductivity is the ordered model's. Scattering by disorder is left out, so the disordered alloy's may be several times lower, above all where it mixes unlike masses.", "The conductivity is a mean over directions, for the perfect lattice as it is at 0 K, whether or not that survives to this temperature.", "The force constants were fitted to the forces in 82 randomly displaced supercells, with Born charges found by perturbation theory with r²SCAN.", "The strongest bonds set the cubic forces' share, which says little of a loosely held atom.", "The carriers' medians are weighted by the heat that each mode carries, and that of the free path needn't be the product of the other two. These medians follow whichever modes still carry the heat, so more scattering can raise them.", "Branches are counted from the lowest at each wavevector.", "The phonons' mesh has 1,014 wavevectors, and a listed mode's share of the heat is that of all its equivalent wavevectors together. The modes nearest Γ also stand for the longer waves that the mesh misses, so their shares, and those of the lowest frequencies, depend on the mesh. The four-phonon rates are sampled at random, so the lifetime and share of a mode that is scattered mostly that way can be far off.", "Tunnelling between branches is in the conductivity, and is left out of the shares of the heat and of the medians.", "An element's sites are numbered in the order in which the structure lists them.", "Wavevectors q are in the reciprocal axes of the conventional cell.", "The values leave out spin–orbit coupling.", "The remaining notes are on the crystal's structure and ground state.", "The gap in r²SCAN+rVV10 is typically 20 to 30% too narrow, by our tests.", "With spin–orbit coupling a gap in r²SCAN+rVV10 is usually too narrow, so it needn't be nearer the real one than the gap without."], "structure": {"cell": {"a": 4.773, "c": 33.679}, "sites": [["Ba", "2a", 0, 0, 0], ["Sr", "4e", 0, 0, 0.201], ["Sr", "4e", 0, 0, 0.3986], ["Te", "2b", 0, 0, 0.5], ["Te", "4e", 0, 0, 0.1026], ["Te", "4e", 0, 0, 0.2997]], "relaxed_in": "r²SCAN+rVV10", "starting_structure": "a calculated one from the Alexandria database"}, "values": {"conductivity_W_per_m_K": 7.0, "conductivity_by_axis_W_per_m_K": {"a": 8.1, "b": 8.1, "c": 4.7}, "isotopically_pure_conductivity_W_per_m_K": 7.1, "conductivity_in_100_nm_grains_W_per_m_K": 4.7, "conductivity_by_axis_within_one_100_nm_grain_W_per_m_K": {"a": 5.6, "b": 5.6, "c": 2.9}, "frequency_below_which_heat_is_carried_in_100_nm_grains_cm-1": {"50%": 62, "90%": 92}, "percent_of_heat_by_the_lowest_three_branches_in_100_nm_grains": 29, "lattice_thermal_diffusivity_mm2_per_s": 6.6, "isochoric_heat_capacity_MJ_per_m3_K": 1.06, "heat_carriers": {"median_free_path_nm": 29, "median_speed_km_per_s": 1.7, "median_lifetime_ps": 15, "percent_of_heat_capacity_that_carries_half_the_heat": 7.5}, "frequency_below_which_heat_is_carried_cm-1": {"50%": 54, "90%": 88}, "percent_of_heat_by_frequency_cm-1": {"0 to 10": 5, "10 to 20": 9, "20 to 30": 10, "30 to 40": 9, "40 to 50": 12, "50 to 60": 12, "60 to 70": 15, "70 to 80": 11, "80 to 90": 8, "90 to 100": 3, "over 100": 5}, "percent_of_heat_by_branch": {"1": 19, "2": 13, "3": 10, "4": 6, "5": 6, "6": 5, "7 to 30": 41}, "modes_that_carry_the_most_heat": [{"branch": 1, "at": "q = (1/13, 0, 0)", "equivalent_wavevectors": 4, "frequency_cm-1": 9, "speed_km_per_s": 1.7, "lifetime_ps": 660, "percent_of_heat": 2.6}, {"branch": 3, "at": "q = (1/13, 0, 1/3)", "equivalent_wavevectors": 8, "frequency_cm-1": 21, "speed_km_per_s": 3.3, "lifetime_ps": 98, "percent_of_heat": 2.4}, {"branch": 1, "at": "q = (1/13, 1/13, 1/3)", "equivalent_wavevectors": 8, "frequency_cm-1": 14, "speed_km_per_s": 1.6, "lifetime_ps": 400, "percent_of_heat": 2.0}, {"branch": 1, "at": "q = (0, 0, 1/3)", "equivalent_wavevectors": 2, "frequency_cm-1": 6, "speed_km_per_s": 1.7, "lifetime_ps": 1300, "percent_of_heat": 1.4}, {"branch": 2, "at": "q = (0, 0, 1/3)", "equivalent_wavevectors": 2, "frequency_cm-1": 6, "speed_km_per_s": 1.7, "lifetime_ps": 1300, "percent_of_heat": 1.4}, {"branch": 1, "at": "q = (1/13, 1/13, 0)", "equivalent_wavevectors": 4, "frequency_cm-1": 13, "speed_km_per_s": 1.6, "lifetime_ps": 460, "percent_of_heat": 1.3}, {"branch": 1, "at": "q = (1/13, 1/13, 2/3)", "equivalent_wavevectors": 8, "frequency_cm-1": 17, "speed_km_per_s": 1.6, "lifetime_ps": 280, "percent_of_heat": 1.2}, {"branch": 2, "at": "q = (1/13, 1/13, 0)", "equivalent_wavevectors": 4, "frequency_cm-1": 13, "speed_km_per_s": 1.6, "lifetime_ps": 360, "percent_of_heat": 1.0}], "heat_capacity_weighted_anharmonic_linewidth_percent_of_frequency": 0.96, "cubic_forces_at_classical_thermal_displacements_percent_of_harmonic": 20, "four_phonon_percent_of_heat_carrying_phonons_scattering": 15, "tunnelling_percent_of_conductivity": 3}, "ground_state": {"method": "r²SCAN+rVV10", "program": "dft", "energy_above_hull_meV_per_atom": 13, "magnetic_order": "none"}, "notes_on_the_results": {"notes": ["The conductivity would be 24% higher without four-phonon scattering, and 2% lower in the relaxation-time approximation.", "Our own correction for the longest sound waves, which phono3py's mesh samples poorly, gives 5% of the conductivity.", "The grains' walls are taken to scatter every phonon. The conductivity in grains includes 0.20 W/(m K) of tunnelling, which was calculated again with the walls' scattering added to the modes' widths. The values by axis within one grain include tunnelling.", "By the fitted force constants, the lowest optical mode at Γ is 30 cm⁻¹, moving the atoms mostly perpendicular to c, with 53% of its kinetic energy on Te (28% on Te3 and 24% on Te1), 27% on Ba and 20% on Sr (19% on Sr1); and the lowest mode of the waves that double the cell, at the zone-boundary point q = (0, 0, 1), is 17 cm⁻¹, moving the atoms mostly perpendicular to c, with 60% of its kinetic energy on Te (41% on Te3 and 18% on Te2) and 40% on Sr (29% on Sr1 and 12% on Sr2). Under 40 cm⁻¹ the fit can be off by tens of cm⁻¹, and can hide a weak instability. A mode can be low because its atoms are heavy, so these shares needn't show which atom is held most loosely.", "A separate calculation of its harmonic spectrum, by frozen waves, found no imaginary mode at its own wavevectors."]}, "run_times": {"this_property": ["Drawing of randomly displaced supercells: 1 s on 4 vCPUs (AMD EPYC).", "r²SCAN+rVV10 single point, 86 runs: from 8 s (30 atoms, 6 k-points) to 48 s (50 atoms, 18 k-points) on 16 vCPUs, summing to 20 min.", "r²SCAN DFPT permittivity and Born charges with their ground state (10 atoms, 49 k-points, further k-points of its own for the field's response): 32 s on 16 vCPUs (AMD EPYC).", "phono3py and FourPhonon, phonon Boltzmann transport with three-phonon scattering and randomly sampled four-phonon processes, after a fit of force constants to given forces (10 atoms, 1,014 three-phonon q-points): 5.1 min on 16 vCPUs (Intel Xeon).", "Together these used 6.7 vCPU-hours."]}}